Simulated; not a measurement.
{"material": "amorphous SiO₂/largely crystalline HfO₂ with an oxide layer of 50% Sc and 50% Zr", "family": "dipole layers between amorphous silica and largely crystalline hafnia", "design": {"dopant": "Sc", "codopant": "Zr", "share": 50}, "added_cations_1e14_per_cm2": {"Sc": 3.63, "Zr": 3.63}, "method": "Learned potentials made this structure. NEP89 quenched the two films, and PET-MAD relaxed them, and then, with every mass set to 25 u, melted the middle of the stack at 5000 K, held it at 3200 K for 4.5 ps, cooled it to 1400 K in 9 ps and then to 100 K, and relaxed it. r²SCAN at 500 eV (PAW, Γ point, dipole correction) then relaxed it for up to 12 steps, towards 0.12 eV/Å. Atoms tagged 0 stayed where the potentials put them, and those tagged 2 moved as one body. The undoped stacks' and crystalline oxides' values were calculated beforehand in the DFT code, with the same PAW files. A threshold shift is the vacuum step of a blank, which is the same stack with a layer of HfO₂, less this stack's.", "check_against_measurements": "This method missed its check: for six elements, differences between mean shifts were 0.32 V off, where 0.25 was allowed and predicting no change gives 0.44. That supports a large change's direction, and not its size. The other quantities are unchecked. Measured with Sc alone, in other stacks: −0.05 V for a whole film of its oxide, with fixed charge taken out (Adachi et al., ECS Transactions 11(4), 157, 2007). No measured shift was compared for Zr.", "limits": "There is no silicon channel, gate metal or fixed charge, and the layer was put at the interface by hand. The potentials have no explicit long-range electrostatics. PET-MAD's energies favour large dipoles more than r²SCAN's do, so it probably exaggerates differences between layers. The slab's free faces can set its gap. The melt's height is fixed by an assumed volume for each oxide, which the added thickness mostly repeats.", "note": "This is one small glass. Its step scatters from glass to glass by 0.6 to 1.2 V, depending on the layer, so only the mean of many is a prediction. A state's shares are as the DFT code divides it among the atoms, and another division would give other shares.", "zero_of_the_shifts": "The blank only adds HfO₂ to HfO₂, which should shift nothing, yet its vacuum step lies 0.26 ± 0.05 V from that of the stack with no layer, for an unknown cause. So the zero of these shifts is unsure by about that much, and those from the blank were mostly more negative than the measured ones. This layer's mean shift is negative from the blank and positive from the stack with no layer, so the calculation doesn't show which way it moves a threshold.", "threshold_shift_of_all_cells_V": {"mean": -0.01, "standard_error": 0.059, "cells": 127, "mean_from_the_stack_with_no_layer": 0.251}, "r2SCAN": {"vacuum_step_hafnia_less_silica_eV": -0.569, "slab_gap_eV": 3.516, "highest_filled_state_shares": {"O": 0.94, "Si": 0.0, "Hf": 0.06, "Zr": 0.0, "Sc": 0.0}, "lowest_empty_state_shares": {"O": 0.29, "Si": 0.03, "Hf": 0.03, "Zr": 0.62, "Sc": 0.03}, "threshold_shift_V": 0.115, "largest_force_left_eV_per_angstrom": 0.116, "dopants": {"Sc": {"effective_coordination_number": 4.56, "oxygen_bond_angstrom": 2.059, "share_of_its_oxygens_on_Si": 0.42, "share_of_its_oxygens_on_Hf": 0.58}, "Zr": {"effective_coordination_number": 5.06, "oxygen_bond_angstrom": 2.073, "share_of_its_oxygens_on_Si": 0.5, "share_of_its_oxygens_on_Hf": 0.5}}, "Si_O_Si_bridges": 40, "oxygens_on_one_Si": 16, "O_O_bonds": 0}, "structure_from_the_learned_potentials": {"cell_angstrom": [10.5, 10.5, 29.0], "elements": "O O Si Si Si O O O Si O O Si O O Si O Si O Si Si O O O O O Si O Si O O O O Si O Si Si O O Si O O O O Si O O O O O O Si O O Si O O O O O O Si O Si O Si Si O O O Si Si O O O O O O O Hf O O Hf O Hf O Hf Hf O Hf O Hf Hf O O Hf O O O Hf O O O O O O Hf O O Hf O O Hf O O Hf O Hf O Hf O Hf Hf Hf O Hf O Hf O O O Hf O O O O O O O O O Hf O O Hf O O Zr Zr Sc Sc O O O Sc O Zr O O O O O Sc Zr O O O", "tags": "1110001110011001101110100001111000000010001001111010111100111110101110002211112111212211122112112221222112211121111121111221221112121211221111121111111111111111111111", "positions_angstrom": [[6.346, 10.175, 10.781], [8.99, 10.338, 11.009], [1.214, 6.205, 11.099], [5.177, 0.056, 6.967], [10.236, 8.836, 7.353], [8.065, 0.122, 8.666], [3.204, 0.394, 13.257], [3.624, 0.408, 10.255], [6.191, 2.737, 11.506], [1.141, 4.42, 7.746], [4.697, 5.555, 5.786], [1.664, 3.166, 11.843], [5.18, 1.742, 12.253], [2.021, 5.082, 5.382], [1.091, 3.98, 6.18], [2.528, 7.045, 11.52], [5.337, 10.204, 16.19], [6.965, 6.523, 6.93], [10.421, 9.865, 10.376], [4.809, 4.787, 9.608], [1.077, 6.303, 9.499], [5.476, 10.496, 8.53], [8.312, 6.664, 9.468], [4.266, 1.364, 6.568], [8.49, 2.088, 6.937], [3.159, 6.142, 5.912], [2.283, 10.496, 5.596], [7.685, 0.41, 10.242], [8.965, 4.482, 10.94], [0.875, 0.621, 10.25], [3.218, 4.702, 9.372], [9.384, 10.019, 6.557], [2.674, 8.983, 6.11], [4.204, 9.258, 6.687], [2.622, 1.268, 6.58], [8.585, 3.684, 6.593], [8.774, 4.814, 7.774], [2.877, 6.382, 7.499], [2.287, 1.159, 9.753], [6.706, 0.15, 6.361], [2.934, 7.616, 5.228], [1.292, 8.655, 6.942], [9.831, 7.346, 15.034], [8.154, 0.487, 7.088], [1.854, 2.555, 6.002], [0.602, 8.923, 11.466], [1.458, 4.751, 11.675], [6.174, 0.554, 15.106], [5.355, 3.488, 10.368], [9.471, 7.399, 7.16], [3.952, 1.8, 13.298], [7.084, 4.106, 6.002], [7.668, 6.468, 12.191], [9.108, 0.115, 14.06], [7.469, 1.964, 10.78], [4.45, 8.51, 10.412], [10.009, 3.853, 5.747], [5.543, 4.683, 8.15], [7.4, 6.532, 18.561], [9.442, 2.566, 15.623], [8.655, 6.043, 10.983], [4.96, 6.044, 10.635], [4.931, 9.994, 9.999], [2.164, 1.002, 8.14], [4.165, 7.258, 11.413], [2.068, 5.464, 8.563], [0.193, 10.313, 13.776], [2.293, 2.606, 10.453], [6.485, 3.892, 15.643], [8.352, 6.4, 7.792], [6.032, 5.204, 6.676], [10.206, 9.215, 8.933], [9.481, 3.321, 22.127], [1.975, 10.182, 21.508], [4.998, 1.662, 20.225], [5.692, 3.639, 18.648], [1.739, 1.676, 15.62], [6.966, 6.573, 15.548], [3.418, 8.582, 21.957], [0.302, 2.529, 12.349], [7.517, 6.902, 21.178], [9.816, 4.549, 15.912], [10.06, 8.666, 23.772], [6.021, 3.591, 20.967], [2.006, 1.587, 23.433], [3.187, 1.545, 21.77], [7.977, 10.024, 18.294], [5.155, 5.647, 20.915], [0.108, 1.23, 16.628], [4.235, 3.364, 21.923], [8.793, 1.403, 21.923], [0.356, 9.648, 19.825], [3.969, 5.421, 15.024], [6.917, 4.738, 22.668], [6.081, 0.105, 20.976], [4.326, 2.342, 14.767], [9.872, 7.016, 21.886], [7.319, 7.728, 23.698], [6.043, 6.602, 22.747], [3.647, 8.006, 19.943], [9.986, 10.157, 21.632], [1.611, 3.538, 21.634], [2.087, 8.633, 23.587], [7.837, 0.93, 19.885], [0.093, 2.964, 17.873], [0.732, 6.908, 23.347], [1.829, 6.797, 21.648], [1.756, 8.14, 14.338], [5.796, 7.303, 19.719], [10.096, 5.137, 19.993], [1.998, 5.013, 23.656], [0.679, 7.856, 16.56], [1.041, 9.814, 16.475], [4.177, 9.242, 15.537], [4.185, 2.248, 18.413], [4.886, 6.367, 18.118], [8.826, 5.225, 21.888], [10.208, 6.645, 11.683], [1.1, 3.545, 19.63], [4.694, 0.654, 17.349], [9.394, 6.74, 18.973], [3.13, 5.158, 21.948], [0.618, 3.37, 23.328], [3.13, 3.517, 17.33], [8.488, 8.525, 22.293], [10.002, 1.405, 23.615], [8.019, 8.245, 15.575], [2.526, 1.966, 19.704], [9.056, 8.712, 19.857], [7.486, 10.318, 22.291], [6.417, 5.107, 17.309], [10.022, 5.196, 23.668], [10.05, 0.223, 18.408], [5.503, 8.373, 21.51], [8.831, 4.644, 14.131], [0.854, 7.96, 18.818], [4.048, 6.749, 23.008], [4.414, 0.006, 22.195], [10.102, 2.133, 20.214], [6.4, 9.322, 19.374], [8.638, 2.739, 18.889], [6.853, 2.079, 21.971], [9.028, 8.38, 17.309], [0.794, 10.255, 23.221], [2.512, 7.123, 16.71], [8.953, 0.066, 15.701], [2.902, 3.682, 15.37], [7.386, 2.104, 15.469], [2.901, 6.656, 18.689], [2.167, 10.351, 14.78], [7.702, 1.487, 17.456], [6.834, 3.685, 12.639], [2.555, 4.994, 19.769], [9.006, 3.239, 12.471], [4.566, 7.383, 12.985], [3.61, 7.32, 14.834], [7.849, 4.003, 20.24], [6.597, 9.266, 16.775], [8.331, 1.426, 13.554], [8.507, 9.11, 13.678], [10.319, 6.061, 17.33], [7.019, 5.37, 13.762], [10.495, 8.27, 13.214], [2.857, 3.032, 12.97], [1.111, 4.558, 15.218], [8.295, 4.289, 17.499]]}, "structure_after_r2SCAN": {"cell_angstrom": [10.5, 10.5, 29.0], "elements": "O O Si Si Si O O O Si O O Si O O Si O Si O Si Si O O O O O Si O Si O O O O Si O Si Si O O Si O O O O Si O O O O O O Si O O Si O O O O O O Si O Si O Si Si O O O Si Si O O O O O O O Hf O O Hf O Hf O Hf Hf O Hf O Hf Hf O O Hf O O O Hf O O O O O O Hf O O Hf O O Hf O O Hf O Hf O Hf O Hf Hf Hf O Hf O Hf O O O Hf O O O O O O O O O Hf O O Hf O O Zr Zr Sc Sc O O O Sc O Zr O O O O O Sc Zr O O O", "tags": "1110001110011001101110100001111000000010001001111010111100111110101110002211112111212211122112112221222112211121111121111221221112121211221111121111111111111111111111", "positions_angstrom": [[6.365, 10.116, 10.765], [9.014, 10.292, 11.008], [1.223, 6.186, 11.076], [5.177, 0.056, 6.967], [10.236, 8.836, 7.353], [8.065, 0.122, 8.666], [3.265, 0.393, 13.113], [3.624, 0.383, 10.241], [6.26, 2.71, 11.438], [1.141, 4.42, 7.746], [4.697, 5.555, 5.786], [1.73, 3.159, 11.819], [5.258, 1.7, 12.163], [2.021, 5.082, 5.382], [1.091, 3.98, 6.18], [2.555, 7.001, 11.498], [5.48, 10.18, 16.029], [6.965, 6.523, 6.93], [10.454, 9.86, 10.361], [4.814, 4.776, 9.599], [1.072, 6.305, 9.483], [5.476, 10.496, 8.53], [8.316, 6.669, 9.454], [4.266, 1.364, 6.568], [8.49, 2.088, 6.937], [3.159, 6.142, 5.912], [2.283, 10.496, 5.596], [7.706, 0.36, 10.236], [9.034, 4.472, 10.868], [0.865, 0.648, 10.238], [3.219, 4.706, 9.374], [9.384, 10.019, 6.557], [2.674, 8.983, 6.11], [4.204, 9.258, 6.687], [2.622, 1.268, 6.58], [8.585, 3.684, 6.593], [8.774, 4.814, 7.774], [2.877, 6.382, 7.499], [2.295, 1.148, 9.748], [6.706, 0.15, 6.361], [2.934, 7.616, 5.228], [1.292, 8.655, 6.942], [9.941, 7.29, 14.899], [8.154, 0.487, 7.088], [1.854, 2.555, 6.002], [0.704, 8.884, 11.365], [1.466, 4.737, 11.662], [6.3, 0.524, 14.932], [5.391, 3.49, 10.348], [9.471, 7.399, 7.16], [4.037, 1.78, 13.203], [7.084, 4.106, 6.002], [7.665, 6.409, 12.138], [9.212, 0.075, 13.904], [7.504, 1.928, 10.692], [4.434, 8.488, 10.33], [10.009, 3.853, 5.747], [5.543, 4.683, 8.15], [7.565, 6.497, 18.374], [9.572, 2.531, 15.419], [8.678, 6.023, 10.95], [4.981, 6.039, 10.602], [4.939, 9.981, 9.989], [2.164, 1.002, 8.14], [4.183, 7.255, 11.355], [2.068, 5.464, 8.563], [0.306, 10.286, 13.659], [2.331, 2.603, 10.421], [6.585, 3.873, 15.47], [8.352, 6.4, 7.792], [6.032, 5.204, 6.676], [10.206, 9.215, 8.933], [9.663, 3.298, 21.923], [2.158, 10.159, 21.304], [5.167, 1.639, 20.026], [5.814, 3.637, 18.458], [1.878, 1.638, 15.463], [7.048, 6.559, 15.423], [3.6, 8.559, 21.752], [0.397, 2.496, 12.356], [7.707, 6.884, 20.966], [9.96, 4.522, 15.766], [10.242, 8.643, 23.567], [6.198, 3.579, 20.78], [2.188, 1.564, 23.229], [3.369, 1.523, 21.566], [8.142, 10.015, 18.107], [5.341, 5.638, 20.715], [0.233, 1.212, 16.434], [4.417, 3.341, 21.719], [8.975, 1.38, 21.718], [0.524, 9.661, 19.625], [4.161, 5.372, 14.925], [7.099, 4.715, 22.463], [6.261, 0.096, 20.788], [4.432, 2.294, 14.676], [10.054, 6.993, 21.682], [7.501, 7.706, 23.494], [6.225, 6.579, 22.542], [3.825, 8.014, 19.745], [10.168, 10.134, 21.428], [1.793, 3.515, 21.429], [2.269, 8.611, 23.383], [8.029, 0.916, 19.695], [0.235, 2.961, 17.652], [0.914, 6.885, 23.142], [2.011, 6.775, 21.444], [1.881, 8.112, 14.259], [5.974, 7.302, 19.519], [10.26, 5.103, 19.799], [2.181, 4.99, 23.452], [0.809, 7.826, 16.412], [1.169, 9.782, 16.331], [4.302, 9.219, 15.409], [4.344, 2.224, 18.243], [5.033, 6.367, 17.929], [9.008, 5.203, 21.684], [10.22, 6.635, 11.657], [1.294, 3.518, 19.417], [4.836, 0.629, 17.183], [9.554, 6.738, 18.828], [3.312, 5.136, 21.743], [0.8, 3.347, 23.123], [3.182, 3.473, 17.226], [8.671, 8.502, 22.089], [10.184, 1.382, 23.411], [8.144, 8.207, 15.427], [2.691, 1.924, 19.52], [9.228, 8.719, 19.676], [7.668, 10.296, 22.087], [6.55, 5.107, 17.135], [10.204, 5.173, 23.464], [10.198, 0.232, 18.217], [5.685, 8.351, 21.305], [8.925, 4.631, 14.016], [1.003, 7.956, 18.633], [4.23, 6.726, 22.804], [4.596, -0.017, 21.99], [10.296, 2.118, 20.006], [6.582, 9.308, 19.188], [8.811, 2.723, 18.696], [7.026, 2.048, 21.764], [9.168, 8.36, 17.143], [0.976, 10.232, 23.017], [2.635, 7.066, 16.572], [9.061, 0.02, 15.546], [3.031, 3.666, 15.259], [7.504, 2.084, 15.311], [3.061, 6.644, 18.538], [2.311, 10.304, 14.668], [7.829, 1.473, 17.276], [6.932, 3.62, 12.576], [2.744, 4.969, 19.593], [9.102, 3.24, 12.408], [4.616, 7.408, 12.905], [3.751, 7.274, 14.766], [8.017, 3.975, 20.03], [6.732, 9.241, 16.607], [8.426, 1.384, 13.412], [8.634, 9.058, 13.537], [10.449, 6.034, 17.179], [7.061, 5.3, 13.714], [10.642, 8.244, 13.132], [2.97, 3.045, 12.896], [1.247, 4.53, 15.04], [8.422, 4.237, 17.286]]}, "run_times": ["melt and quench of 2 cells with the learned potential PET-MAD, 64 runs (166 atoms): 2,042 to 5,586 s each on 4 vCPUs (AMD EPYC, Intel Xeon).", "r²SCAN relaxation, 128 runs (166 atoms): 121 to 901 s each on 16 vCPUs (AMD EPYC, Intel Xeon).", "HSE06 single point, 4 runs (166 atoms): 577 to 1,641 s each on 16 vCPUs (AMD EPYC, Intel Xeon)."]}